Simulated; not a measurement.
{"material": "amorphous SiO₂/largely crystalline HfO₂ with an oxide layer of 75% Ge and 25% Al", "family": "dipole layers between amorphous silica and largely crystalline hafnia", "design": {"dopant": "Ge", "codopant": "Al", "share": 25}, "added_cations_1e14_per_cm2": {"Al": 1.81, "Ge": 5.44}, "method": "Learned potentials made this structure. NEP89 quenched the two films, and PET-MAD relaxed them, and then, with every mass set to 25 u, melted the middle of the stack at 5000 K, held it at 3200 K for 4.5 ps, cooled it to 1400 K in 9 ps and then to 100 K, and relaxed it. r²SCAN at 500 eV (PAW, Γ point, dipole correction) then relaxed it for up to 12 steps, towards 0.12 eV/Å. Atoms tagged 0 stayed where the potentials put them, and those tagged 2 moved as one body. The undoped stacks' and crystalline oxides' values were calculated beforehand in the DFT code, with the same PAW files. A threshold shift is the vacuum step of a blank, which is the same stack with a layer of HfO₂, less this stack's.", "check_against_measurements": "This method missed its check: for six elements, differences between mean shifts were 0.32 V off, where 0.25 was allowed and predicting no change gives 0.44. That supports a large change's direction, and not its size. The other quantities are unchecked. Measured with Al alone, in other stacks: +40 mV for each 10¹⁴/cm² (Suarez-Segovia et al., IEEE Electron Device Letters), and +0.12 V for 0.56 nm of its oxide (Zheng et al., IEEE Transactions on Electron Devices, 2022). No measured shift was compared for Ge.", "limits": "There is no silicon channel, gate metal or fixed charge, and the layer was put at the interface by hand. The potentials have no explicit long-range electrostatics. PET-MAD's energies favour large dipoles more than r²SCAN's do, so it probably exaggerates differences between layers. The slab's free faces can set its gap. The melt's height is fixed by an assumed volume for each oxide, which the added thickness mostly repeats.", "note": "This is one small glass. Its step scatters from glass to glass by 0.6 to 1.2 V, depending on the layer, so only the mean of many is a prediction. A state's shares are as the DFT code divides it among the atoms, and another division would give other shares.", "zero_of_the_shifts": "The blank only adds HfO₂ to HfO₂, which should shift nothing, yet its vacuum step lies 0.26 ± 0.05 V from that of the stack with no layer, for an unknown cause. So the zero of these shifts is unsure by about that much, and those from the blank were mostly more negative than the measured ones.", "threshold_shift_of_all_cells_V": {"mean": 0.017, "standard_error": 0.077, "cells": 126, "mean_from_the_stack_with_no_layer": 0.277}, "r2SCAN": {"vacuum_step_hafnia_less_silica_eV": -1.795, "slab_gap_eV": 4.163, "highest_filled_state_shares": {"O": 0.94, "Si": 0.0, "Hf": 0.06, "Al": 0.0, "Ge": 0.0}, "lowest_empty_state_shares": {"O": 0.39, "Si": 0.0, "Hf": 0.6, "Al": 0.0, "Ge": 0.0}, "threshold_shift_V": 0.004, "largest_force_left_eV_per_angstrom": 0.105, "dopants": {"Al": {"effective_coordination_number": 3.88, "oxygen_bond_angstrom": 1.757, "share_of_its_oxygens_on_Si": 0.12, "share_of_its_oxygens_on_Hf": 0.5}, "Ge": {"effective_coordination_number": 3.96, "oxygen_bond_angstrom": 1.75, "share_of_its_oxygens_on_Si": 0.35, "share_of_its_oxygens_on_Hf": 0.35}}, "Si_O_Si_bridges": 43, "oxygens_on_one_Si": 10, "O_O_bonds": 0}, "structure_from_the_learned_potentials": {"cell_angstrom": [10.5, 10.5, 29.0], "elements": "O O Si O Si O Si O O O O Si O Si O O Si O O O O O O Si O O O O Si O O O Si Si Si O O Si O O Si O Si O O Si Si O O Si O Si Si O Si Si O O O O O O O O O O O Si O O Si Si Hf O O Hf O Hf Hf O O O O O O Hf O Hf O O O O O Hf Hf O Hf Hf O O Hf Hf O O Hf Hf Hf O O Hf O Hf O O O O O O Hf Hf O O O Hf O Hf O O O O O O O O O O O O Hf O O O Hf Hf Al O O Ge Ge O O Ge O Ge O O O O O Ge Ge O O O O Al O", "tags": "11100011000100101010111111001111011110100100110001010000101110011011010122222211221222221121222212211121121121211122221212121121112111112112112111111111111111111111111", "positions_angstrom": [[6.846, 2.312, 10.24], [3.452, 5.862, 9.917], [0.604, 6.323, 11.032], [10.055, 2.446, 9.094], [4.059, 4.326, 6.144], [10.076, 6.903, 7.936], [3.454, 6.616, 11.38], [0.453, 2.425, 11.392], [9.13, 8.247, 6.057], [6.52, 6.773, 7.899], [8.006, 0.011, 5.989], [4.67, 9.179, 10.6], [5.602, 4.932, 6.078], [1.937, 6.441, 5.836], [1.11, 7.391, 9.885], [5.473, 0.71, 6.726], [6.23, 5.568, 12.199], [7.048, 4.171, 8.131], [7.154, 6.888, 12.269], [9.766, 10.467, 7.842], [9.332, 0.473, 10.389], [5.54, 8.0, 9.94], [3.721, 9.788, 9.456], [2.866, 0.659, 9.535], [4.769, 3.613, 9.593], [9.803, 6.937, 11.744], [3.003, 5.303, 5.298], [2.064, 6.485, 7.461], [0.27, 0.814, 11.138], [5.739, 1.797, 15.086], [2.07, 3.523, 9.53], [4.642, 5.887, 12.211], [3.913, 1.186, 6.57], [8.377, 7.68, 11.557], [6.381, 3.751, 9.632], [5.671, 10.383, 11.128], [3.722, 8.234, 11.543], [9.46, 9.825, 6.352], [6.712, 4.822, 10.832], [7.665, 1.368, 8.184], [1.809, 9.397, 6.093], [8.078, 7.827, 9.948], [6.841, 5.403, 7.075], [6.835, 9.361, 8.102], [8.49, 9.072, 12.345], [0.53, 3.361, 10.063], [6.793, 7.977, 8.958], [0.389, 10.054, 5.568], [3.007, 0.001, 5.861], [6.316, 1.391, 11.469], [3.948, 2.685, 5.852], [3.412, 4.4, 9.203], [1.074, 7.456, 8.296], [0.328, 6.162, 5.531], [9.141, 1.09, 8.858], [9.542, 6.713, 6.409], [3.803, 0.509, 13.529], [3.537, 4.511, 7.625], [3.352, 1.379, 10.915], [9.013, 0.278, 14.584], [0.117, 4.893, 10.398], [3.166, 1.264, 8.016], [1.465, 8.93, 7.656], [1.962, 6.303, 11.95], [2.398, 9.009, 18.251], [2.218, 7.992, 5.331], [2.734, 2.889, 13.006], [6.5, 2.554, 16.268], [8.254, 5.712, 6.296], [1.318, 0.357, 9.952], [6.946, 0.243, 7.232], [3.715, 1.779, 12.462], [9.77, 8.699, 23.265], [2.766, 2.202, 21.696], [8.015, 4.606, 23.691], [8.019, 0.791, 22.176], [9.764, 2.204, 21.693], [4.517, 0.791, 22.179], [4.891, 5.057, 18.446], [7.996, 1.314, 19.942], [2.767, 7.449, 21.679], [1.018, 9.843, 23.697], [10.192, 9.351, 18.549], [8.021, 9.848, 23.697], [9.768, 4.922, 21.877], [6.269, 8.7, 23.269], [6.267, 10.176, 21.887], [1.02, 6.037, 22.159], [3.207, 6.067, 17.717], [9.628, 7.332, 14.789], [4.515, 9.847, 23.702], [2.901, 1.05, 18.004], [9.773, 7.45, 21.677], [2.769, 3.455, 23.277], [6.268, 3.458, 23.273], [8.016, 2.162, 23.648], [2.493, 2.39, 19.538], [9.766, 3.456, 23.275], [9.77, 10.176, 21.881], [6.24, 6.604, 18.199], [4.237, 10.104, 18.228], [8.01, 5.375, 18.137], [4.519, 2.16, 23.653], [1.027, 3.575, 20.119], [6.299, 7.984, 19.654], [1.018, 0.79, 22.175], [10.011, 2.401, 19.585], [1.011, 6.714, 19.948], [1.018, 7.401, 23.635], [9.752, 7.675, 19.555], [1.018, 4.6, 23.693], [9.969, 3.017, 16.539], [2.654, 4.22, 15.494], [1.741, 6.904, 15.42], [6.268, 4.923, 21.871], [8.021, 7.407, 23.63], [6.263, 2.202, 21.692], [2.77, 4.92, 21.879], [2.808, 7.387, 19.399], [8.019, 6.04, 22.157], [0.989, 10.414, 15.739], [4.52, 4.604, 23.693], [5.731, 4.085, 16.457], [2.768, 8.698, 23.267], [0.978, 0.903, 19.975], [8.21, 10.188, 18.219], [1.014, 2.157, 23.65], [4.414, 6.121, 20.047], [8.056, 9.097, 16.631], [4.46, 9.987, 16.238], [6.27, 7.453, 21.678], [4.382, 8.643, 19.738], [6.628, 4.122, 19.083], [4.22, 3.375, 19.197], [0.984, 2.452, 17.859], [5.245, 2.292, 12.281], [4.522, 7.406, 23.63], [6.229, 9.717, 18.546], [6.138, 2.213, 19.582], [2.768, 10.174, 21.883], [8.165, 6.263, 19.981], [4.558, 0.963, 20.003], [4.518, 6.039, 22.158], [1.037, 0.182, 17.712], [8.608, 7.55, 16.162], [4.645, 6.357, 15.388], [6.35, 1.689, 17.637], [0.216, 0.6, 14.337], [0.258, 6.04, 14.893], [7.573, 1.172, 12.444], [6.472, 4.817, 13.651], [3.017, 5.853, 15.911], [0.542, 0.194, 12.638], [5.022, 0.204, 14.78], [10.26, 4.908, 16.177], [9.275, 6.911, 17.733], [7.506, 6.083, 16.047], [0.598, 4.911, 13.632], [6.327, 9.703, 14.121], [7.827, 10.255, 13.416], [6.102, 5.404, 15.24], [9.192, 3.806, 18.395], [8.109, 8.882, 19.864], [0.461, 2.354, 14.756], [9.526, 1.169, 17.706], [1.669, 3.612, 14.127], [8.021, 2.964, 15.991]]}, "structure_after_r2SCAN": {"cell_angstrom": [10.5, 10.5, 29.0], "elements": "O O Si O Si O Si O O O O Si O Si O O Si O O O O O O Si O O O O Si O O O Si Si Si O O Si O O Si O Si O O Si Si O O Si O Si Si O Si Si O O O O O O O O O O O Si O O Si Si Hf O O Hf O Hf Hf O O O O O O Hf O Hf O O O O O Hf Hf O Hf Hf O O Hf Hf O O Hf Hf Hf O O Hf O Hf O O O O O O Hf Hf O O O Hf O Hf O O O O O O O O O O O O Hf O O O Hf Hf Al O O Ge Ge O O Ge O Ge O O O O O Ge Ge O O O O Al O", "tags": "11100011000100101010111111001111011110100100110001010000101110011011010122222211221222221121222212211121121121211122221212121121112111112112112111111111111111111111111", "positions_angstrom": [[6.841, 2.302, 10.24], [3.429, 5.827, 9.904], [0.609, 6.281, 11.02], [10.055, 2.446, 9.094], [4.059, 4.326, 6.144], [10.076, 6.903, 7.936], [3.432, 6.59, 11.357], [0.465, 2.339, 11.372], [9.13, 8.247, 6.057], [6.52, 6.773, 7.899], [8.006, 0.011, 5.989], [4.639, 9.137, 10.555], [5.602, 4.932, 6.078], [1.937, 6.441, 5.836], [1.118, 7.363, 9.885], [5.473, 0.71, 6.726], [6.21, 5.514, 12.118], [7.048, 4.171, 8.131], [7.164, 6.803, 12.268], [9.766, 10.467, 7.842], [9.294, 0.447, 10.364], [5.541, 7.963, 9.939], [3.694, 9.703, 9.383], [2.834, 0.569, 9.467], [4.76, 3.568, 9.572], [9.8, 6.882, 11.719], [3.003, 5.303, 5.298], [2.064, 6.485, 7.461], [0.252, 0.736, 11.068], [5.55, 1.519, 14.906], [2.074, 3.484, 9.525], [4.639, 5.879, 12.165], [3.913, 1.186, 6.57], [8.368, 7.599, 11.529], [6.368, 3.722, 9.596], [5.644, 10.35, 11.044], [3.683, 8.208, 11.504], [9.46, 9.825, 6.352], [6.704, 4.828, 10.741], [7.665, 1.368, 8.184], [1.809, 9.397, 6.093], [8.079, 7.772, 9.926], [6.841, 5.403, 7.075], [6.835, 9.361, 8.102], [8.463, 9.01, 12.273], [0.545, 3.322, 10.071], [6.793, 7.977, 8.958], [0.389, 10.054, 5.568], [3.007, 0.001, 5.861], [6.279, 1.347, 11.424], [3.948, 2.685, 5.852], [3.406, 4.365, 9.198], [1.074, 7.456, 8.296], [0.328, 6.162, 5.531], [9.141, 1.09, 8.858], [9.542, 6.713, 6.409], [3.679, 0.305, 13.326], [3.537, 4.511, 7.625], [3.327, 1.315, 10.809], [8.909, 0.118, 14.499], [0.131, 4.852, 10.387], [3.166, 1.264, 8.016], [1.465, 8.93, 7.656], [1.954, 6.257, 11.954], [2.127, 8.689, 18.044], [2.218, 7.992, 5.331], [2.685, 2.75, 12.92], [6.32, 2.281, 16.068], [8.254, 5.712, 6.296], [1.286, 0.28, 9.88], [6.946, 0.243, 7.232], [3.66, 1.653, 12.362], [9.491, 8.346, 23.016], [2.487, 1.849, 21.447], [7.736, 4.253, 23.442], [7.74, 0.439, 21.927], [9.486, 1.851, 21.444], [4.238, 0.439, 21.93], [4.622, 4.725, 18.217], [7.725, 0.975, 19.716], [2.488, 7.096, 21.43], [0.739, 9.491, 23.448], [9.917, 9.032, 18.332], [7.742, 9.495, 23.448], [9.49, 4.569, 21.628], [5.99, 8.348, 23.02], [5.988, 9.823, 21.638], [0.741, 5.684, 21.91], [2.972, 5.792, 17.497], [9.407, 7.057, 14.59], [4.236, 9.494, 23.453], [2.649, 0.724, 17.79], [9.494, 7.097, 21.428], [2.49, 3.102, 23.028], [5.989, 3.105, 23.023], [7.737, 1.809, 23.399], [2.228, 2.074, 19.301], [9.488, 3.103, 23.026], [9.491, 9.823, 21.632], [5.96, 6.265, 17.972], [3.97, 9.764, 18.006], [7.748, 5.054, 17.903], [4.24, 1.807, 23.404], [0.757, 3.25, 19.898], [6.042, 7.653, 19.409], [0.739, 0.438, 21.926], [9.742, 2.083, 19.35], [0.737, 6.39, 19.705], [0.739, 7.048, 23.386], [9.482, 7.354, 19.322], [0.74, 4.247, 23.444], [9.773, 2.752, 16.326], [2.436, 3.973, 15.358], [1.531, 6.674, 15.207], [5.989, 4.57, 21.622], [7.742, 7.054, 23.381], [5.984, 1.85, 21.443], [2.491, 4.567, 21.63], [2.54, 7.059, 19.176], [7.74, 5.688, 21.908], [0.858, 10.128, 15.557], [4.241, 4.251, 23.444], [5.523, 3.794, 16.253], [2.489, 8.345, 23.018], [0.717, 0.574, 19.741], [7.943, 9.887, 17.997], [0.735, 1.804, 23.4], [4.123, 5.759, 19.817], [7.835, 8.808, 16.402], [4.234, 9.685, 16.012], [5.991, 7.1, 21.429], [4.128, 8.294, 19.508], [6.369, 3.796, 18.86], [3.974, 3.026, 18.952], [0.744, 2.146, 17.655], [5.177, 2.202, 12.232], [4.243, 7.054, 23.381], [5.965, 9.368, 18.288], [5.87, 1.897, 19.347], [2.489, 9.822, 21.634], [7.885, 5.943, 19.743], [4.309, 0.612, 19.757], [4.24, 5.686, 21.909], [0.785, -0.144, 17.528], [8.378, 7.256, 15.952], [4.437, 6.08, 15.195], [6.202, 1.377, 17.419], [0.111, 0.37, 14.19], [0.058, 5.787, 14.679], [7.508, 1.096, 12.425], [6.395, 4.615, 13.485], [2.796, 5.615, 15.699], [0.503, 0.021, 12.516], [4.844, -0.072, 14.593], [10.087, 4.627, 15.948], [9.026, 6.59, 17.514], [7.283, 5.803, 15.862], [0.448, 4.683, 13.408], [6.2, 9.496, 13.948], [7.705, 10.131, 13.332], [5.889, 5.129, 15.053], [8.959, 3.514, 18.17], [7.839, 8.564, 19.634], [0.341, 2.116, 14.588], [9.294, 0.868, 17.5], [1.5, 3.388, 13.953], [7.823, 2.729, 15.777]]}, "run_times": ["melt and quench of 2 cells with the learned potential PET-MAD, 64 runs (167 atoms): 1,915 to 5,042 s each on 4 vCPUs (AMD EPYC, Intel Xeon).", "r²SCAN relaxation, 128 runs (167 atoms): 102 to 1,306 s each on 16 vCPUs (AMD EPYC, Intel Xeon).", "HSE06 single point, 4 runs (167 atoms): 376 to 426 s each on 16 vCPUs (AMD EPYC)."]}